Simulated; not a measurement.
{"formula": "Eu3Rh2B2N3", "space_group": "I4/mmm", "property": "orbital make-up of the electronic states", "method": {"name": "r²SCAN, with Löwdin's projections of the states", "program": "our DFT code", "known_error": "In our tests on 61 crystals, our DFT code and VASP agreed within 0.05 eV on a centre and 1 point on a share nine times in ten, but another choice of orbitals often changes a share by 10 to 60% of itself, and typically moves a centre by 0.1 eV, or by 0.3 for an early metal's d and 0.7 for a metal's p."}, "notes": ["Our DFT code projects the states on free atoms' orbitals, made orthogonal by Löwdin's method, and our own script averages over energy, so counts and shares are approximate.", "A shell's centre is the mean energy of the middle 80% of its filled states, over all its element's atoms, and its marks are the means around their 10% and 90% points. Its count includes its share of the bonds, so a formally empty shell has one too.", "What a shell has below the lowest energy that is counted, as in the 2s bands of N, O and F, is left out, so its count can be short.", "Energies are from the Fermi level, and states are counted down to −12 eV. A shell may have gaps between its marks, so its centre is a mean and needn't be a level. Weight in a distant band can pull a mark far out, and the centre too.", "Densities of states are of both spins, and are converged to about 5%, except beside narrow peaks and in dips. Those at the Fermi level are averaged over about 0.1 eV, so beside a steep edge they take in its tail.", "The rest of the states lies in shells that aren't named, such as most elements' outer s, or in no orbital, as between the atoms. Most metals' empty p shells aren't projected on, so their neighbours' counts and shares take in part of that weight.", "The d shell of Eu is wide enough to take in part of the neighbours' states, so its weight in the filled states and at the Fermi level can be too high.", "These states are calculated without spin–orbit coupling, which would split Eu 4f.", "The remaining notes are on the crystal's structure and ground state.", "r²SCAN puts Eu's filled 4f levels too high, which narrows the gap of a compound of divalent Eu or closes it, and its volume can be 5% too small. It also binds trivalent Eu too weakly, by about 0.6 eV for each Eu atom beyond its usual error, in our test against measurement.", "r²SCAN can give a metal moments that are too large, or that the real one lacks, and can choose the wrong order."], "caution": "The crystal's structure or ground state is in some doubt; see the notes after the results.", "values": {"filled_shells": {"Eu 5d": {"electrons_per_atom": 1.3, "centre_eV": -2.67, "lower_mark_eV": -5.8, "upper_mark_eV": -0.9}, "Eu 4f": {"electrons_per_atom": 6.6, "centre_eV": -0.48, "lower_mark_eV": -0.9, "upper_mark_eV": -0.1}, "Rh 4d": {"electrons_per_atom": 8.2, "centre_eV": -2.64, "lower_mark_eV": -5.6, "upper_mark_eV": -0.8}, "B 2p": {"electrons_per_atom": 2.0, "centre_eV": -4.45, "lower_mark_eV": -6.4, "upper_mark_eV": -1.7}, "N 2p": {"electrons_per_atom": 4.0, "centre_eV": -2.84, "lower_mark_eV": -5.3, "upper_mark_eV": -1.3}}, "states_at_the_fermi_level_per_eV_per_atom": 1.01, "mean_states_per_eV_per_atom_in_ranges_from_the_fermi_level": {"−1.5 to 0 eV": 1.81, "−0.3 to 0 eV": 1.84, "0 to 0.3 eV": 0.54, "0 to 1.5 eV": 0.25}, "shares_at_the_fermi_level_percent": {"Eu 4f": 75, "Rh 4d": 12, "N 2p": 5, "Eu 5d": 4, "B 2p": 2, "the rest": 2}, "states_at_the_fermi_level_per_eV_per_atom_of_its_element": {"Eu 5d": 0.14, "Eu 4f": 2.51, "Rh 4d": 0.6, "B 2p": 0.11, "N 2p": 0.17}}, "structure": {"cell": {"a": 3.72, "c": 20.344}, "sites": [["Eu", "2a", 0, 0, 0], ["Eu", "4e", 0, 0, 0.379], ["Rh", "4d", 0, 0.5, 0.25], ["B", "4e", 0, 0, 0.1913], ["N", "2b", 0, 0, 0.5], ["N", "4e", 0, 0, 0.1215]], "relaxed_in": "r²SCAN", "starting_structure": "a calculated one, made by putting other elements into a structure from the Materials Project or the Crystallography Open Database and relaxing it with the learned potential PET-OMat"}, "ground_state": {"method": "r²SCAN", "program": "our DFT code", "energy_above_hull_meV_per_atom": 12, "magnetic_order": "ferromagnetic"}, "notes_on_the_results": {"notes": ["Within 1.5 eV of the Fermi level the density of states, per eV and atom and averaged over about 0.1 eV, is highest (3.49) at −0.55 eV. It stays above half of that from −0.78 to −0.08 eV. Within 1.5 eV of the Fermi level it is lowest (0.12) at +1.20 eV.", "The remaining notes are on the crystal's structure and ground state.", "Its Eu has a moment of about 6 μB, which marks it as trivalent, or nearly so. The real trivalent ion has no moment in its ground state, since its orbital moment, which is left out here, cancels its spin. r²SCAN also puts its one empty majority-spin 4f level at or just above the Fermi level, which closes any real gap or makes it far too narrow."]}, "run_times": {"this_property": ["Our DFT code, r²SCAN single point with density of states (10 atoms, 10×10×10 k-mesh, 18×18×18 k-mesh for the density of states, spin-polarised): 3.6 min on 16 vCPUs (Intel Xeon)."]}}